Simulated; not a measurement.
{"formula": "Ti3IrSe6", "space_group": "R-3", "property": "magnetic ground state among collinear orders", "method": {"name": "r²SCAN", "program": "dft", "known_error": "On metals with no moment on V to Ni or in an f shell in our tests, it told rightly whether a magnet has a net moment or is an antiferromagnet in 4 of 7, gave moments to 7 of 18 that have no magnetic order, and made weak magnets' moments several times too large. Its competing phases and elements may have used any of our builds. Put on one zero, their energies agreed within 0.13 meV per atom in nine of ten, but about one magnetic run in fifty ended in another state."}, "notes": ["The values leave out spin–orbit coupling."], "structure": {"cell": {"a": 6.175, "c": 17.912}, "sites": [["Ti", "3a", 0, 0, 0], ["Ti", "6c", 0, 0, 0.3323], ["Ir", "3b", 0, 0, 0.5], ["Se", "18f", 0.0016, 0.3365, 0.5807]], "relaxed_in": "r²SCAN", "starting_structure": "a calculated one from the Open Quantum Materials Database"}, "values": {"magnetic_order": "none", "kind_of_order_is_decided_in_this_method": true, "net_moment_μB_per_formula_unit": 0.0}, "ground_state": {"method": "r²SCAN", "program": "dft", "energy_above_hull_meV_per_atom": 96}, "notes_on_the_results": {"notes": ["No state is clearly lower than this one, of those found from ten collinear starts."]}}